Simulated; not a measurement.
{"formula": "CoPd", "space_group": "Cmcm", "property": "magnetic moments under pressure", "method": {"name": "r²SCAN, from cells of slightly less and more volume with the shape and atoms relaxed, at 0 K", "program": "dft", "known_error": "In our tests of r²SCAN on three strongly magnetic metals, the net moment's fall with pressure was within 12% of the measured one in two of them, but three times too small in YFe₂, and in 29 crystals whose d ln m/d ln V was 1 or more, another meta-GGA found no magnetic order in half, and typically differed by a factor of two in the rest."}, "notes": ["The remaining notes are on the crystal's structure and ground state.", "r²SCAN puts the magnetic metals Cr, Fe and Co too low in energy beside many of their compounds, so one that has been made can seem unstable, most of all where that element is among its competing phases.", "r²SCAN can give a metal moments that are too large, or that the real one lacks, and can choose the wrong order."], "caution": "Some of these results are doubtful; see the notes after them.", "values": {"log_moment_slope_with_log_volume": 0.23, "hydrostatic_bulk_modulus_GPa": 191}, "structure": {"cell": {"a": 2.652, "b": 9.784, "c": 4.045}, "sites": [["Co", "4c", 0, 0.0635, 0.25], ["Pd", "4c", 0, 0.3282, 0.25]], "relaxed_in": "r²SCAN", "starting_structure": "a calculated one from the Alexandria database"}, "ground_state": {"method": "r²SCAN", "program": "dft", "energy_above_hull_meV_per_atom": 50, "magnetic_order": "ferromagnetic"}, "notes_on_the_results": {"notes": ["With 2% less and more volume (steps of 0.02 in ln V), and the shape and atoms relaxed, in the same magnetic order, the pressure changes by +4.01 and −3.61 GPa, which is a bulk modulus of 191 GPa. Each 1% of volume changes a by 0.36%, b by 0.32% and c by 0.31%.", "The integral of the spin density's size, which is 1.36 μB per atom, changes by −0.50% when squeezed and by +0.43% when stretched, so d ln m/d ln V is 0.23. The net moment changes by −0.010 and +0.008 μB per formula unit.", "Its elastic constants didn't settle whether the structure is mechanically stable, and these results are for it with its symmetry kept."]}, "run_times": {"this_property": ["r²SCAN relaxation in a fixed cell, 6 runs (4 atoms, 4,160 k-points, spin-polarised): from 21 s (1 step) to 30 s (3 steps) on 16 vCPUs (AMD EPYC), summing to 2.5 min."]}}